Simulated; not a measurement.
{"formula": "Mg3Ag4Zn", "space_group": "I4/mmm", "property": "optical response and colour of a metal", "method": {"name": "r²SCAN", "program": "dft", "known_error": "In our tests on 21 metals, its reflectance near 633 nm missed the measured one by 4 percentage points in the median, but by 19 to 28 in copper, TiN and AuAl₂, and in an earlier test by 38 in VN."}, "notes": ["The spectrum is that of independent particles, without local fields or spin–orbit coupling. The free electrons' damping isn't calculated, but taken as 0.1 eV. The transitions between bands are smeared by 0.1 eV, and their lifetimes, which would smooth peaks and dips, are left out.", "A reflectance is a flat surface's at normal incidence, and the colour is that of its mirror reflection in daylight. They and ε are means over polarisations. The film is free-standing and has that mean ε, and the sunlight is AM1.5G. The sphere is far smaller than the wavelength, and a value for a range is a mean over photon energy. The dip is the lowest clear local minimum from 390 to 750 nm, and its place is only rough.", "r²SCAN puts the filled d bands of Ag too high, so any transitions from them begin too low, in a true metal by some tenths of an eV.", "The lowest plasmon is taken as the first energy at which ε₁ rises through zero with an ε₂ under 2, or under 5 if that zero is sharp. The strongest peak of energy loss can lie far higher. Over 8 eV ε₁ often grazes zero, so the plasmon can be many eV wide, and another zero could have counted. Its energy hasn't been tested against measurement."], "values": {"unscreened_plasma_energy_of_free_electrons_eV": 8.25, "least_unscreened_plasma_energy_over_polarisations_eV": 8.04, "polarisation_of_plasmon_and_onset": "none, as they are those of the mean ε", "lowest_plasmon_eV": 8.06, "interband_onset_eV": null, "reflectance_percent": {"450 nm": 76, "550 nm": 60, "633 nm": 59, "650 nm": 62}, "permittivity_at_633_nm": {"ε1": -6.2, "ε2": 11}, "dip_in_reflectance": {"wavelength_nm": 600, "reflectance_percent": 56}, "interband_ε2": {"0.5 eV": 52, "0.75 eV": 21, "1 eV": 7.4, "1.25 eV": 3.8, "1.5 eV": 3.7, "2 eV": 11, "3 eV": 6.4, "5 eV": 2.3}, "plasmonic_quality_−ε1/ε2_at_633_nm": 0.56, "colour_CIELAB": {"L*": 82, "a*": 1, "b*": -12, "C*": 12}, "sunlight_absorbed_by_an_opaque_piece_percent": 20, "daylight_through_a_10_nm_film_percent": 25, "width_of_hyperbolic_range_eV": 0.0, "absorption_of_a_small_sphere_in_water_um2_per_um3": {"400 to 700 nm": 15, "700 to 1350 nm": 2.1}, "mean_interband_ε2_from_800_to_2500_nm": 15}, "structure": {"cell": {"a": 4.578, "c": 13.193}, "sites": [["Mg", "2a", 0, 0, 0], ["Mg", "4e", 0, 0, 0.253], ["Ag", "8g", 0, 0.5, 0.1202], ["Zn", "2b", 0, 0, 0.5]], "relaxed_in": "r²SCAN", "starting_structure": "a calculated one from the Alexandria database"}, "ground_state": {"method": "r²SCAN", "program": "dft", "energy_above_hull_meV_per_atom": 6, "magnetic_order": "none"}, "notes_on_the_results": {"notes": ["The free electrons' plasma energy is 8.25 eV (8.4 across c and 8.0 along c). With the transitions between bands, the lowest plasmon lies at 8.06 eV, where the mean ε₁ rises through zero and ε₂, with the free electrons' part, is 1.4. By axis, the lowest plasmons are: none under 8 eV across c and 7.95 eV along c.", "Up to 8 eV, the mean ε₂ of the transitions between bands has a local peak of 19 at 2.4 eV. It is already over 1 at 0.3 eV, the lowest energy that is looked at, so no onset is given. A clear window, in which it stays under 1 just above the plasmon, is looked for only where the plasmon lies under 5 eV.", "At 633 nm, depending on the polarisation, it reflects 60% across c and 57% along c, a contrast of 3 points.", "Between 0.5 and 5 eV, a small sphere of it in water absorbs with its most prominent peak at 4.80 eV, where its cross-section for each volume is 204 μm² per μm³ and ε is −3.0 + 2.4i. The sphere's plasmon needs ε₁ near −3.5 and a small ε₂."]}, "run_times": {"this_property": ["r²SCAN single point with independent-particle optics (8 atoms, 512 k-points, 103 bands, k·p interpolation between the k-points): 64 s on 4 vCPUs (AMD EPYC)."]}}